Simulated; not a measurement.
{"formula": "Mg2Cd3TeS4", "space_group": "I-4m2", "property": "point defect", "of": {"defect": "Li on Mg's site"}, "method": {"name": "HSE06 supercell at one k-point, with the atoms held where r²SCAN+rVV10 left them after a search in PBEsol, and corrected for its size", "program": "VASP 6.6.1, with our DFT code for the band gap and the permittivities, and pydefect 0.10.1 for the correction"}, "notes": ["Charges from +1 to −1 were calculated, in a supercell of 90 atoms whose images lie 12.6 Å apart. There, at one mean-value k-point, away from Γ, VASP relaxed ten defect structures with PBEsol, and then, with r²SCAN+rVV10, the best at each charge that the defect held. A relaxation stops, often at its first step in the second functional, once it is predicted to gain under 4 meV more in the first or 8 meV in the second, and that gain is counted. One that runs out of steps may have up to 50 meV left. The size correction (after Kumagai and Oba) uses a static permittivity of 8.2 to 8.3 by axis.", "The remaining notes are on the crystal's structure and ground state.", "The gap in r²SCAN+rVV10 is typically 20 to 30% too narrow, by our tests."], "caution": "Some of these results are doubtful; see the notes after them.", "structure": {"cell": {"a": 4.211, "c": 28.906}, "sites": [["Mg", "4e", 0, 0, 0.4066], ["Cd", "2a", 0, 0, 0], ["Cd", "4e", 0, 0, 0.1875], ["Te", "2c", 0, 0.5, 0.25], ["S", "4f", 0, 0.5, 0.0495], ["S", "4f", 0, 0.5, 0.6375]], "relaxed_in": "r²SCAN+rVV10", "starting_structure": "a calculated one, made by putting other elements into a structure from the Materials Project or the Crystallography Open Database and relaxing it with the learned potential PET-OMat"}, "values": {"stable_charges": null, "transition_levels": null}, "ground_state": {"method": "r²SCAN+rVV10", "program": "our DFT code", "energy_above_hull_meV_per_atom": 51, "magnetic_order": "none"}, "notes_on_the_results": {"notes": ["VASP then ran HSE06 on two of the defect's structures and on the perfect cell, with the atoms held. Those are the states that were stable in r²SCAN or might become so, and the hybrid hasn't tested any other charge. The valence-band top is the perfect cell's highest level, moved by r²SCAN's step from its k-point to the true top, and the gap of 1.8 eV is HSE06's by our DFT code. These values leave out spin–orbit coupling, which narrows the ground state's gap by 0.09 eV.", "Its levels in HSE06 aren't settled, since not every run finished soundly.", "Counting from the valence-band top, the study from r²SCAN+rVV10's energies, in the same gap, has (0/−1) shallow, about 0.11 eV from the valence-band top by a hydrogen-like model.", "These further numbers aren't settled. HSE06 has only a state at a charge of −1, and so no level."], "on_the_method": {"known_error": "Only two deep acceptors' levels were checked, which were 0.06 and 0.13 eV deeper than measured."}}, "run_times": {"this_property": ["Our DFT code, r²SCAN single point, 2 runs (10 atoms): 8 s (49 k-points) and 33 s (243 k-points) on 4 vCPUs (Intel Xeon).", "Our DFT code, r²SCAN single point with band energies, 2 runs (10 atoms, 49 k-points): 5 s (bands at 8 k-points) and 15 s (bands at 34 k-points) on 4 vCPUs (AMD EPYC).", "Our DFT code, HSE06 single point with band energies (10 atoms, 81 k-points, bands at 1 k-point): 97 s on 16 vCPUs (AMD EPYC).", "Our DFT code, r²SCAN single point with band energies (10 atoms, 81 k-points, bands at 4 k-points): 11 s on 4 vCPUs (AMD EPYC).", "Our DFT code, r²SCAN DFPT Γ-point phonons, permittivity and Born charges with their ground state (10 atoms, 81 k-points, 200-point k-mesh for the density and further k-points of its own for the field's response): 67 s on 16 vCPUs (AMD EPYC).", "pydefect, finite-size charge corrections, 11 runs: 2 to 3 s each on 4 vCPUs (AMD EPYC), summing to 27 s.", "Its runs, timed or not, include those on the perfect crystal, and the semilocal search for the defect's structures."]}}